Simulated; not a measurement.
{"series": "Responses to fields and strains: Hf0.5Zr0.5O2 with 1 X on cation sites, 1 Sc on cation sites and 1 anion vacancy, in a cell of 32 formula units, stress-free", "what_changes": "the element X", "about": "These values are gathered from the members' own records, and the series may have further members that aren't given here. A pair of members is compared in the methods that have both. The methods disagree on it if two put it in opposite orders, each by more than any stated margin, and it's otherwise too close to tell if one is within that margin. Signs are counted likewise. A percentage is null where the mean size is within the margin. Agreement between methods doesn't show that they're right.", "quantities": [{"quantity": "the polar phase's mean static permittivity", "methods_and_checks": ["DFT, for one domain at 0 K, from structures that the learned potential PET-MAD proposed. Each functional has its own relaxations. Against measurements, the static permittivity of stress-free cells in r²SCAN+rVV10 had errors of −31 to +145% (8 values) in HfO2 and its alloys and −11 to +27% (6 values) in ZrO2 and its alloys."], "members": [{"member": "La", "r²SCAN+rVV10": 23.4, "r²SCAN": 24.2, "PBEsol": 24.8, "LDA": 23.3, "HSE06": 23.3}, {"member": "Al", "r²SCAN+rVV10": 23.1, "r²SCAN": 23.9, "PBEsol": 24.4, "LDA": 23.0, "HSE06": 23.1}, {"member": "Y", "r²SCAN+rVV10": 22.6, "r²SCAN": 23.3, "PBEsol": 23.9, "LDA": 22.6, "HSE06": 22.4}, {"member": "Gd", "r²SCAN+rVV10": 23.4, "r²SCAN": 24.1, "PBEsol": 24.8, "LDA": 23.4, "HSE06": 23.2}, {"member": "Ga", "r²SCAN+rVV10": 23.2, "r²SCAN": 23.9, "PBEsol": 24.6, "LDA": 23.3, "HSE06": 22.9}], "agreement": {"margin": 0.2, "all methods": {"on_each_member's_sign": {"agree": 5, "disagree": 0}, "on_each_pair's_order": {"agree": 4, "disagree": 0, "too_close_to_tell": 6}}, "r²SCAN against r²SCAN+rVV10": {"on_each_member's_sign": {"agree": 5, "disagree": 0}, "on_each_pair's_order": {"agree": 5, "disagree": 0, "too_close_to_tell": 5}, "mean_difference": 0.74, "mean_absolute_difference_as_percent_of_the_mean_size": 3.2, "mean_absolute_difference_in_changes_between_members_as_percent_of_their_mean_size": 15.8}, "PBEsol against r²SCAN+rVV10": {"on_each_member's_sign": {"agree": 5, "disagree": 0}, "on_each_pair's_order": {"agree": 6, "disagree": 0, "too_close_to_tell": 4}, "mean_difference": 1.36, "mean_absolute_difference_as_percent_of_the_mean_size": 5.9, "mean_absolute_difference_in_changes_between_members_as_percent_of_their_mean_size": 15.8}, "LDA against r²SCAN+rVV10": {"on_each_member's_sign": {"agree": 5, "disagree": 0}, "on_each_pair's_order": {"agree": 6, "disagree": 0, "too_close_to_tell": 4}, "mean_difference": -0.02, "mean_absolute_difference_as_percent_of_the_mean_size": 0.3, "mean_absolute_difference_in_changes_between_members_as_percent_of_their_mean_size": 26.3}, "HSE06 against r²SCAN+rVV10": {"on_each_member's_sign": {"agree": 5, "disagree": 0}, "on_each_pair's_order": {"agree": 4, "disagree": 0, "too_close_to_tell": 6}, "mean_difference": -0.16, "mean_absolute_difference_as_percent_of_the_mean_size": 0.7, "mean_absolute_difference_in_changes_between_members_as_percent_of_their_mean_size": 36.8}}}, {"quantity": "the polar phase's e33, in C/m²", "methods_and_checks": ["DFT, for one domain at 0 K, from structures that the learned potential PET-MAD proposed. Each functional has its own relaxations. Signs are for an axis along the polarisation, as counted from the fluorite structure. This quantity wasn't checked against measurements in HfO2 or ZrO2."], "members": [{"member": "La", "r²SCAN+rVV10": -1.52, "r²SCAN": -1.36, "PBEsol": -1.43, "LDA": -1.63, "HSE06": -1.32}, {"member": "Al", "r²SCAN+rVV10": -1.46, "r²SCAN": -1.36, "PBEsol": -1.41, "LDA": -1.56, "HSE06": -1.37}, {"member": "Y", "r²SCAN+rVV10": -1.35, "r²SCAN": -1.19, "PBEsol": -1.27, "LDA": -1.46, "HSE06": -1.16}, {"member": "Gd", "r²SCAN+rVV10": -1.47, "r²SCAN": -1.29, "PBEsol": -1.35, "LDA": -1.55, "HSE06": -1.22}, {"member": "Ga", "r²SCAN+rVV10": -1.29, "r²SCAN": -1.16, "PBEsol": -1.22, "LDA": -1.34, "HSE06": -1.14}], "agreement": {"margin": 0.015, "all methods": {"on_each_member's_sign": {"agree": 5, "disagree": 0}, "on_each_pair's_order": {"agree": 8, "disagree": 1, "too_close_to_tell": 1}}, "r²SCAN against r²SCAN+rVV10": {"on_each_member's_sign": {"agree": 5, "disagree": 0}, "on_each_pair's_order": {"agree": 8, "disagree": 0, "too_close_to_tell": 2}, "mean_difference": 0.146, "mean_absolute_difference_as_percent_of_the_mean_size": 10.3, "mean_absolute_difference_in_changes_between_members_as_percent_of_their_mean_size": 32.8}, "PBEsol against r²SCAN+rVV10": {"on_each_member's_sign": {"agree": 5, "disagree": 0}, "on_each_pair's_order": {"agree": 9, "disagree": 0, "too_close_to_tell": 1}, "mean_difference": 0.082, "mean_absolute_difference_as_percent_of_the_mean_size": 5.8, "mean_absolute_difference_in_changes_between_members_as_percent_of_their_mean_size": 27.6}, "LDA against r²SCAN+rVV10": {"on_each_member's_sign": {"agree": 5, "disagree": 0}, "on_each_pair's_order": {"agree": 9, "disagree": 0, "too_close_to_tell": 1}, "mean_difference": -0.09, "mean_absolute_difference_as_percent_of_the_mean_size": 6.3, "mean_absolute_difference_in_changes_between_members_as_percent_of_their_mean_size": 25.9}, "HSE06 against r²SCAN+rVV10": {"on_each_member's_sign": {"agree": 5, "disagree": 0}, "on_each_pair's_order": {"agree": 8, "disagree": 1, "too_close_to_tell": 1}, "mean_difference": 0.176, "mean_absolute_difference_as_percent_of_the_mean_size": 12.4, "mean_absolute_difference_in_changes_between_members_as_percent_of_their_mean_size": 63.8}}}, {"quantity": "the polar phase's d33 with its plane clamped, in pm/V", "methods_and_checks": ["DFT, for one domain at 0 K, from structures that the learned potential PET-MAD proposed. Each functional has its own relaxations. Signs are for an axis along the polarisation, as counted from the fluorite structure. This quantity wasn't checked against measurements in HfO2 or ZrO2."], "members": [{"member": "La", "r²SCAN+rVV10": -4.1, "r²SCAN": -3.62, "PBEsol": -3.98, "LDA": -4.39, "HSE06": -3.4}, {"member": "Al", "r²SCAN+rVV10": -3.74, "r²SCAN": -3.51, "PBEsol": -3.76, "LDA": -4.01, "HSE06": -3.49}, {"member": "Y", "r²SCAN+rVV10": -3.5, "r²SCAN": -3.08, "PBEsol": -3.44, "LDA": -3.8, "HSE06": -2.92}, {"member": "Gd", "r²SCAN+rVV10": -3.83, "r²SCAN": -3.32, "PBEsol": -3.64, "LDA": -4.03, "HSE06": -3.06}, {"member": "Ga", "r²SCAN+rVV10": -3.29, "r²SCAN": -2.96, "PBEsol": -3.26, "LDA": -3.4, "HSE06": -2.84}], "agreement": {"margin": 0.05, "all methods": {"on_each_member's_sign": {"agree": 5, "disagree": 0}, "on_each_pair's_order": {"agree": 8, "disagree": 2}}, "r²SCAN against r²SCAN+rVV10": {"on_each_member's_sign": {"agree": 5, "disagree": 0}, "on_each_pair's_order": {"agree": 9, "disagree": 1}, "mean_difference": 0.394, "mean_absolute_difference_as_percent_of_the_mean_size": 10.7, "mean_absolute_difference_in_changes_between_members_as_percent_of_their_mean_size": 36.4}, "PBEsol against r²SCAN+rVV10": {"on_each_member's_sign": {"agree": 5, "disagree": 0}, "on_each_pair's_order": {"agree": 9, "disagree": 1}, "mean_difference": 0.076, "mean_absolute_difference_as_percent_of_the_mean_size": 2.3, "mean_absolute_difference_in_changes_between_members_as_percent_of_their_mean_size": 26.2}, "LDA against r²SCAN+rVV10": {"on_each_member's_sign": {"agree": 5, "disagree": 0}, "on_each_pair's_order": {"agree": 9, "disagree": 0, "too_close_to_tell": 1}, "mean_difference": -0.234, "mean_absolute_difference_as_percent_of_the_mean_size": 6.3, "mean_absolute_difference_in_changes_between_members_as_percent_of_their_mean_size": 24.1}, "HSE06 against r²SCAN+rVV10": {"on_each_member's_sign": {"agree": 5, "disagree": 0}, "on_each_pair's_order": {"agree": 8, "disagree": 2}, "mean_difference": 0.55, "mean_absolute_difference_as_percent_of_the_mean_size": 14.9, "mean_absolute_difference_in_changes_between_members_as_percent_of_their_mean_size": 66.2}}}, {"quantity": "the tetragonal phase's mean static permittivity", "methods_and_checks": ["DFT, for one domain at 0 K, from structures that the learned potential PET-MAD proposed. Each functional has its own relaxations. Against measurements, the static permittivity of stress-free cells in r²SCAN+rVV10 had errors of −31 to +145% (8 values) in HfO2 and its alloys and −11 to +27% (6 values) in ZrO2 and its alloys."], "members": [{"member": "La", "note": "In every method the tetragonal cell has distorted with the cell's own period, and only 50 to 61% of the Hf and Zr that could have eight bonds keep them. That can halve its permittivity.", "r²SCAN+rVV10": 35.8, "r²SCAN": 35.7, "PBEsol": 34.9, "LDA": 33.3, "HSE06": 31.6}, {"member": "Al", "note": "In every method the tetragonal cell has distorted with the cell's own period, and only 50 to 72% of the Hf and Zr that could have eight bonds keep them. That can halve its permittivity.", "r²SCAN+rVV10": 37.1, "r²SCAN": 39.0, "PBEsol": 37.3, "LDA": 38.2, "HSE06": 31.6}, {"member": "Y", "note": "In r²SCAN the tetragonal cell has distorted with the cell's own period, and only 53% of the Hf and Zr that could have eight bonds keep them. That can halve its permittivity. The other methods are in a less distorted form.", "r²SCAN+rVV10": 51.3, "r²SCAN": 36.3, "PBEsol": 55.3, "LDA": 41.1, "HSE06": 55.5}, {"member": "Gd", "note": "In r²SCAN and HSE06 the tetragonal cell has distorted with the cell's own period, and only 53% of the Hf and Zr that could have eight bonds keep them. That can halve its permittivity. The other methods are in a less distorted form.", "r²SCAN+rVV10": 52.4, "r²SCAN": 36.2, "PBEsol": 55.9, "LDA": 42.0, "HSE06": 33.8}, {"member": "Ga", "note": "In r²SCAN+rVV10, r²SCAN, PBEsol and HSE06 the tetragonal cell has distorted with the cell's own period, and only 57 to 76% of the Hf and Zr that could have eight bonds keep them. That can halve its permittivity. The other methods are in a less distorted form.", "r²SCAN+rVV10": 39.6, "r²SCAN": 45.9, "PBEsol": 40.5, "LDA": 38.5, "HSE06": 34.4}], "agreement": {"margin": 0.4, "all methods": {"on_each_member's_sign": {"agree": 5, "disagree": 0}, "on_each_pair's_order": {"agree": 3, "disagree": 5, "too_close_to_tell": 2}}, "r²SCAN against r²SCAN+rVV10": {"on_each_member's_sign": {"agree": 5, "disagree": 0}, "on_each_pair's_order": {"agree": 5, "disagree": 4, "too_close_to_tell": 1}, "mean_difference": -4.62, "mean_absolute_difference_as_percent_of_the_mean_size": 18.3, "mean_absolute_difference_in_changes_between_members_as_percent_of_their_mean_size": 130.6}, "PBEsol against r²SCAN+rVV10": {"on_each_member's_sign": {"agree": 5, "disagree": 0}, "on_each_pair's_order": {"agree": 10, "disagree": 0}, "mean_difference": 1.54, "mean_absolute_difference_as_percent_of_the_mean_size": 4.4, "mean_absolute_difference_in_changes_between_members_as_percent_of_their_mean_size": 27.6}, "LDA against r²SCAN+rVV10": {"on_each_member's_sign": {"agree": 5, "disagree": 0}, "on_each_pair's_order": {"agree": 9, "disagree": 0, "too_close_to_tell": 1}, "mean_difference": -4.62, "mean_absolute_difference_as_percent_of_the_mean_size": 11.7, "mean_absolute_difference_in_changes_between_members_as_percent_of_their_mean_size": 67.7}, "HSE06 against r²SCAN+rVV10": {"on_each_member's_sign": {"agree": 5, "disagree": 0}, "on_each_pair's_order": {"agree": 7, "disagree": 2, "too_close_to_tell": 1}, "mean_difference": -5.86, "mean_absolute_difference_as_percent_of_the_mean_size": 17.4, "mean_absolute_difference_in_changes_between_members_as_percent_of_their_mean_size": 98.9}}}, {"quantity": "the monoclinic phase's mean static permittivity", "methods_and_checks": ["DFT, for one domain at 0 K, from structures that the learned potential PET-MAD proposed. Each functional has its own relaxations. Against measurements, the static permittivity of stress-free cells in r²SCAN+rVV10 had errors of −31 to +145% (8 values) in HfO2 and its alloys and −11 to +27% (6 values) in ZrO2 and its alloys."], "members": [{"member": "La", "r²SCAN+rVV10": 18.9, "r²SCAN": 19.3, "PBEsol": 19.8, "LDA": 18.8, "HSE06": 18.6}, {"member": "Al", "r²SCAN+rVV10": 18.3, "r²SCAN": 18.7, "PBEsol": 19.6, "LDA": 18.5, "HSE06": 18.1}, {"member": "Y", "r²SCAN+rVV10": 18.2, "r²SCAN": 18.6, "PBEsol": 19.1, "LDA": 18.1, "HSE06": 17.9}, {"member": "Gd", "r²SCAN+rVV10": 18.3, "r²SCAN": 18.7, "PBEsol": 19.2, "LDA": 18.2, "HSE06": 18.0}, {"member": "Ga", "r²SCAN+rVV10": 18.5, "r²SCAN": 19.1, "PBEsol": 19.5, "LDA": 18.5, "HSE06": 18.4}], "agreement": {"margin": 0.2, "all methods": {"on_each_member's_sign": {"agree": 5, "disagree": 0}, "on_each_pair's_order": {"agree": 3, "disagree": 0, "too_close_to_tell": 7}}, "r²SCAN against r²SCAN+rVV10": {"on_each_member's_sign": {"agree": 5, "disagree": 0}, "on_each_pair's_order": {"agree": 4, "disagree": 0, "too_close_to_tell": 6}, "mean_difference": 0.44, "mean_absolute_difference_as_percent_of_the_mean_size": 2.4, "mean_absolute_difference_in_changes_between_members_as_percent_of_their_mean_size": 25.0}, "PBEsol against r²SCAN+rVV10": {"on_each_member's_sign": {"agree": 5, "disagree": 0}, "on_each_pair's_order": {"agree": 4, "disagree": 0, "too_close_to_tell": 6}, "mean_difference": 1.0, "mean_absolute_difference_as_percent_of_the_mean_size": 5.4, "mean_absolute_difference_in_changes_between_members_as_percent_of_their_mean_size": 56.3}, "LDA against r²SCAN+rVV10": {"on_each_member's_sign": {"agree": 5, "disagree": 0}, "on_each_pair's_order": {"agree": 5, "disagree": 0, "too_close_to_tell": 5}, "mean_difference": -0.02, "mean_absolute_difference_as_percent_of_the_mean_size": 0.5, "mean_absolute_difference_in_changes_between_members_as_percent_of_their_mean_size": 43.8}, "HSE06 against r²SCAN+rVV10": {"on_each_member's_sign": {"agree": 5, "disagree": 0}, "on_each_pair's_order": {"agree": 4, "disagree": 0, "too_close_to_tell": 6}, "mean_difference": -0.24, "mean_absolute_difference_as_percent_of_the_mean_size": 1.3, "mean_absolute_difference_in_changes_between_members_as_percent_of_their_mean_size": 31.3}}}]}